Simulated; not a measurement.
{"formula": "Ba2InF8", "space_group": "P-1", "property": "magnetocrystalline anisotropy and orbital moments", "method": {"name": "r²SCAN with spin–orbit coupling, by second variation with a local stand-in for r²SCAN's exchange–correlation kernel in the spins' response", "program": "dft", "known_error": "Our tests hardly cover such a crystal, and so don't give its error."}, "notes": ["These values belong to the calculated collinear order, which may well not be the real one, and another order would have others.", "Orbital moments are means over a site's atoms, within atomic spheres, in second variation, and positive where parallel to the atom's spin.", "The finest k-mesh has 384 points, with 103 empty bands and a smearing of 0.05 eV.", "The anisotropy is for 0 K, and includes the dipolar energy. We haven't tested the orbital moments against measurements.", "An element's sites are numbered as they come in the structure.", "The remaining notes are on the crystal's structure and ground state.", "Where the moments lie on non-metals, the gap in r²SCAN can be far narrower than a hybrid functional's.", "r²SCAN can choose the wrong magnetic order, or give one to a crystal that really has none."], "caution": "Some of these results are doubtful; see the notes after them.", "values": {"anisotropy_constant_MJ_per_m3": 0.018, "anisotropy_energy_meV_per_magnetic_atom": 0.0096, "easy_axis": "[0.88 1 −0.21]", "hard_axis": "[1 −0.35 0.26]", "direction_is_clear_of_the_known_error": false, "spin_magnetisation_T": 0.07, "orbital_moments_μB": {"spins along [0.88 1 −0.21]": {"F3": 0.0}, "spins along [0.18 0.92 1]": {"F3": 0.004}}}, "structure": {"cell": {"a": 4.763, "b": 5.683, "c": 7.408, "alpha": 113.99, "beta": 106, "gamma": 89.5}, "sites": [["Ba", "2i", 0.2358, 0.3428, 0.7204], ["In", "1a", 0, 0, 0], ["F", "2i", -0.0079, 0.2271, 0.3061], ["F", "2i", 0.1988, 0.727, 0.0965], ["F", "2i", 0.3834, 0.8698, 0.5161], ["F", "2i", 0.3711, 0.241, 0.0633]], "relaxed_in": "r²SCAN", "starting_structure": "a calculated one from the Alexandria database"}, "ground_state": {"method": "r²SCAN", "program": "dft", "energy_above_hull_meV_per_atom": 70, "magnetic_order": "ferromagnetic", "kind_of_order_is_decided_in_this_method": false}, "notes_on_the_results": {"notes": ["These values may be far off, even in sign, since it is an insulator in which F's moment isn't that of a d shell.", "Spin–orbit coupling is added to the collinear state by second variation. In r²SCAN the spin moments within atomic spheres are F3 0.48 μB. Without spin–orbit coupling, and on a rough k-mesh, the gap is about 1.8 eV.", "The easiest direction comes out as [0.88 1 −0.21]. Spins along [0.18 0.92 1] cost 0.0096 meV per magnetic atom more, and along [1 −0.35 0.26], the hardest, 0.0103. The barrier between the first two is K = 0.0176 MJ/m³. K is less than semilocal functionals usually miss by in an insulator, so which direction is easier isn't settled.", "In meV per magnetic atom, the energy along [0.18 0.92 1] less that along [0.88 1 −0.21] is made of +0.0064 from spin–orbit coupling in second variation and +0.0032 from the dipolar fields of every atom's moment, an anion's too (without a sample's shape). Half the change in each element's spin–orbit energy is Ba +0.0005, In +0.0000, F +0.0058. That splits what two elements cause together equally between them, and would add up to the first part if second order were exact.", "The anisotropy field 2|K|/M would be 0.67 T and the hardness 2.23, but no field, magnetic hardness or energy product is given as a value, since K's sign isn't settled.", "The remaining notes are on the crystal's structure and ground state.", "The crystal's relaxation moved far from the starting structure.", "The magnetic order is undecided, since the lowest states are too close to rank with confidence."]}, "run_times": {"this_property": ["r²SCAN single point with force-theorem magnetic anisotropy, 2 runs (11 atoms, 48 k-points, spin-polarised): 19 s and 53 s (384-point k-mesh for the non-self-consistent bands) on 16 vCPUs (AMD EPYC).", "pymatgen, Ewald sums of magnetic dipoles: 1 s on 4 vCPUs (AMD EPYC).", "Together these used 19 vCPU-minutes."]}}